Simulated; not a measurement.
{"material": "amorphous Sb₄₃S₅₇", "family": "infrared chalcogenide glasses", "design": {"base": "S", "second": "Sb", "second_percent": 43, "third": null, "third_percent": 0, "fourth": null, "fourth_percent": 0}, "nominal_atomic_percent": {"S": 57.0, "Sb": 43.0}, "method": "One cell of this glass, which learned potentials quenched from the melt and DFT then relaxed. One cell's values scatter about the glass's. The melts were cooled under a load, which was chosen to bring six trial glasses near their measured densities. So fast a quench leaves more disorder than a real glass has, and the composition may really crystallise or unmix. VASP then calculated the cells in r²SCAN+rVV10 at one k-point, without spin. A cell counts as relaxed if no force is over 0.15 eV/Å. A learned potential proposes how the ions follow a strain or a field, and directions in which it slides are pinned. That can leave one cell's modulus a fifth too high. The moduli are Voigt's averages, an upper bound. Neighbours are counted within 0.4 Å of the sum of their covalent radii but not across four-membered rings, and their means are over the atoms. The mean bond length averages each kind of bond's median. The formation energy is from the elements' crystals and molecules, whose runs had their own cutoff and k-meshes, with no correction. The electrons' responses are plain r²SCAN's. The spectrum is of independent electrons on a finer mesh, with the empty bands raised by HSE06's shift. Tauc's line is fitted where α is 100,000 to 400,000 per cm. The index is at 1550 nm, from that spectrum alone. The index leaves out the defects' absorption, below the Tauc gap or under 0.25 eV in r²SCAN. A nearly gapless cell's index can be a fifth from the others'.", "check_against_measurements": {"summary": "Against measurements on chalcogenide films and glasses, this method's mean error, and its root-mean-square error in a change, were: density 3% low and 4% (32 cases, and 1 with no value); Young's modulus 14% low and 20% (32 cases); index 7% high and 11% (18 cases); dielectric constant κ 4% high and 24% (8 cases, and 2 with no value); Tauc gap 22% low and 29% (27 cases). Over amorphous materials of all sorts, they were 1% high and 2% for 50 bond lengths, and 1% high and 13% for 53 coordination numbers. Between like materials the Tauc gap did no better than predicting no change. There were too few cases to judge dielectric constant κ. No formation energy or thermal conductivity was compared.", "properties": {"density": {"bar": "met", "least_change_taken_as_resolved": "10%"}, "Young's modulus": {"bar": "missed, with an error in a change of 20%, against a bar of 13% and 44% for predicting no change", "least_change_taken_as_resolved": "22%"}, "refractive index": {"bar": "missed, with an error in a change of 11%, against a bar of 3.5% and 22% for predicting no change", "least_change_taken_as_resolved": "13%"}, "mean bond length": {"bar": "missed, with an error in a change of 2.7% among films, against a bar of 2% and 22% for predicting no change", "least_change_taken_as_resolved": "4%"}, "mean coordination number": {"bar": "missed, with an error in a change of 13% (15% among films), against a bar of 10% and 69% for predicting no change", "least_change_taken_as_resolved": "17%"}}, "failed": {"Tauc gap, between like materials": "an error in a change of 29%, against a bar of 9% and 24% for predicting no change"}}, "atoms_in_the_cell": {"S": 56, "Sb": 42}, "density_g_per_cm3": 4.229, "youngs_modulus_gpa": 19.32, "mean_coordination": 2.551, "mean_bond_length_angstrom": 2.52, "formation_energy_ev_per_atom": -0.186, "static_dielectric_constant": 25.538, "refractive_index": 2.999, "tauc_gap_ev": 1.516, "bulk_modulus_gpa": 15.509, "shear_modulus_gpa": 7.475, "electronic_dielectric_constant": 9.172, "hse06_gap_between_levels_at_gamma_ev": 1.006, "failures": [], "structure_from_the_learned_potential": {"cubic_cell_side_angstrom": 13.924, "positions_angstrom": {"S": [[8.153, 7.175, 1.521], [1.042, 2.625, 10.936], [8.233, 6.038, 8.567], [12.27, 13.101, 7.338], [8.265, 10.592, 13.466], [5.503, 5.135, 6.711], [4.733, 0.408, 1.638], [3.871, 7.684, 4.43], [6.887, 0.637, 12.708], [12.376, 1.714, 2.482], [6.451, 10.979, 6.191], [3.048, 10.43, 6.796], [3.988, 11.39, 3.491], [12.819, 12.066, 11.227], [8.905, 1.859, 1.568], [9.896, 12.55, 3.192], [3.844, 12.913, 12.452], [0.575, 8.733, 9.828], [7.415, 9.01, 8.85], [2.019, 0.13, 7.496], [4.794, 9.583, 13.651], [2.305, 5.31, 1.754], [6.314, 4.15, 0.113], [11.359, 7.638, 13.303], [8.953, 5.005, 5.255], [13.309, 9.55, 2.179], [11.615, 7.508, 8.899], [7.305, 7.982, 5.265], [13.287, 9.228, 6.257], [4.022, 8.735, 10.377], [0.333, 7.073, 3.883], [1.794, 7.789, 13.318], [6.027, 2.633, 4.199], [10.501, 4.691, 10.757], [12.741, 4.08, 4.684], [4.891, 12.384, 9.038], [2.362, 5.537, 10.098], [11.916, 1.474, 12.791], [4.256, 1.833, 9.999], [13.493, 12.844, 0.854], [10.599, 8.111, 3.969], [10.176, 1.557, 5.518], [6.905, 7.162, 11.965], [12.384, 2.853, 8.036], [11.436, 5.287, 1.841], [9.969, 10.303, 6.828], [6.836, 1.548, 7.245], [9.83, 10.541, 10.341], [10.137, 0.421, 9.693], [7.044, 10.133, 2.782], [2.726, 1.138, 4.328], [0.625, 5.721, 7.316], [0.657, 12.169, 4.683], [13.568, 4.871, 12.91], [7.105, 3.358, 10.396], [1.39, 1.835, 0.555]], "Sb": [[6.501, 0.922, 9.656], [3.992, 2.49, 2.707], [2.303, 9.763, 4.441], [2.317, 13.104, 2.859], [10.501, 12.693, 11.548], [2.157, 7.369, 8.482], [12.325, 0.274, 4.916], [9.747, 5.897, 0.173], [2.924, 13.611, 10.048], [11.806, 9.968, 8.559], [2.205, 10.393, 10.658], [11.102, 0.27, 0.941], [0.737, 12.012, 7.242], [8.296, 11.259, 8.372], [0.02, 4.787, 10.212], [1.693, 10.255, 13.555], [8.693, 13.517, 5.145], [12.564, 0.739, 9.268], [9.56, 7.323, 6.201], [13.352, 6.766, 0.775], [0.014, 2.434, 6.091], [12.81, 6.632, 5.824], [3.8, 7.216, 0.815], [4.997, 5.643, 12.479], [6.286, 11.326, 0.789], [9.673, 7.018, 10.352], [7.805, 13.722, 2.43], [1.859, 3.761, 13.079], [4.49, 1.188, 13.148], [4.868, 2.768, 6.396], [6.646, 5.559, 4.56], [2.343, 5.742, 4.223], [10.611, 3.266, 3.436], [4.454, 12.509, 6.577], [5.708, 8.759, 7.073], [9.133, 9.414, 1.673], [0.174, 0.331, 12.735], [8.028, 2.826, 12.802], [12.703, 10.647, 13.793], [6.125, 9.465, 11.587], [9.134, 3.769, 8.926], [11.999, 10.143, 4.24]]}}, "structure_relaxed_by_dft": {"cubic_cell_side_angstrom": 13.947, "positions_angstrom": {"S": [[8.012, 6.765, 1.791], [0.968, 2.629, 10.878], [8.18, 6.104, 8.584], [12.362, 13.12, 7.573], [8.416, 10.539, 13.604], [5.392, 5.12, 6.857], [4.599, 0.602, 1.548], [4.227, 7.538, 4.387], [6.778, 0.678, 12.742], [12.503, 1.574, 2.713], [6.49, 11.018, 6.201], [3.046, 10.431, 6.849], [3.983, 11.385, 3.449], [12.817, 12.375, 11.048], [9.07, 2.177, 1.938], [9.565, 12.565, 3.34], [3.545, 13.198, 12.434], [0.847, 8.649, 9.745], [7.367, 9.085, 8.872], [1.979, 13.844, 7.367], [4.88, 10.092, 13.659], [3.27, 5.305, 1.648], [6.271, 4.183, 13.847], [10.685, 7.432, 13.429], [8.8, 4.797, 5.341], [13.101, 9.427, 1.991], [11.671, 7.557, 8.994], [7.405, 7.89, 5.353], [13.435, 9.175, 5.945], [4.216, 8.531, 10.742], [0.697, 6.974, 3.46], [2.057, 7.944, 13.807], [5.565, 2.674, 4.198], [10.391, 4.747, 10.842], [13.496, 3.974, 4.47], [4.771, 12.516, 9.057], [2.581, 5.401, 9.892], [11.767, 1.616, 13.066], [4.209, 1.955, 9.948], [13.368, 12.957, 0.877], [10.613, 7.873, 3.947], [10.36, 1.379, 5.784], [7.158, 7.399, 12.232], [12.38, 2.987, 7.94], [11.594, 4.968, 1.744], [10.023, 10.23, 6.842], [6.636, 1.513, 7.191], [9.864, 10.601, 10.354], [10.032, 0.56, 9.892], [6.962, 9.79, 2.778], [2.35, 0.777, 4.245], [1.01, 5.86, 7.033], [0.645, 11.801, 4.22], [13.653, 5.176, 12.501], [7.06, 3.382, 10.307], [1.196, 2.25, 0.585]], "Sb": [[6.372, 0.878, 9.59], [3.447, 2.394, 2.768], [2.231, 9.889, 4.476], [2.176, 12.865, 2.561], [10.505, 12.77, 11.621], [2.493, 7.333, 8.408], [12.415, 0.179, 5.065], [9.585, 5.419, 0.44], [2.753, 13.807, 9.977], [11.71, 10.013, 8.715], [2.442, 10.293, 10.692], [11.113, 0.28, 1.123], [0.595, 11.87, 7.941], [8.227, 11.286, 8.171], [0.136, 4.841, 10.021], [1.748, 10.371, 13.571], [8.696, 13.556, 5.429], [12.481, 0.855, 9.374], [9.566, 6.96, 6.241], [13.084, 7.374, 0.357], [0.127, 2.367, 6.2], [13.206, 6.607, 5.449], [4.286, 7.469, 0.941], [5.13, 5.979, 12.437], [6.555, 11.401, 1.002], [9.652, 7.106, 10.402], [7.74, 0.303, 2.821], [1.822, 3.943, 12.891], [4.41, 1.391, 13.128], [4.641, 2.815, 6.475], [6.437, 5.629, 4.63], [2.682, 5.682, 4.059], [10.996, 3.404, 3.58], [4.192, 12.618, 6.588], [5.713, 8.817, 7.023], [9.07, 8.998, 1.727], [0.049, 0.511, 12.965], [7.967, 2.854, 12.638], [12.792, 10.195, 13.531], [6.308, 9.656, 11.66], [9.124, 3.841, 8.921], [11.863, 9.991, 4.213]]}}, "run_times": ["melt and quench on a learned NEP in LAMMPS, and an anneal on PET-MAD-S 1.6, 6 runs (98 to 102 atoms): 1,008 to 1,159 s each on 4 vCPUs (AMD EPYC).", "r²SCAN+rVV10 relaxation in VASP, 6 runs (98 to 102 atoms): 738 to 1,848 s each on 16 vCPUs (AMD EPYC, Intel Xeon).", "r²SCAN response to a field in VASP, 4 runs (98 to 102 atoms): 886 to 2,461 s each on 16 vCPUs (AMD EPYC).", "r²SCAN+rVV10 force constants in VASP, 4 runs (98 to 102 atoms): 440 to 758 s each on 16 vCPUs (AMD EPYC, Intel Xeon).", "r²SCAN+rVV10 elastic constants in VASP, 6 runs (98 to 102 atoms): 659 to 1,171 s each on 16 vCPUs (AMD EPYC, Intel Xeon).", "HSE06 levels in VASP, 4 runs (98 to 102 atoms): 141 to 190 s each on 16 vCPUs (AMD EPYC, Intel Xeon).", "r²SCAN optical spectrum in VASP, 4 runs (98 to 102 atoms): 268 to 616 s each on 16 vCPUs (AMD EPYC, Intel Xeon)."]}